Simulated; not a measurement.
{"material": "amorphous SiO₂/largely crystalline HfO₂ with an oxide layer of 75% P and 25% Y", "family": "dipole layers between amorphous silica and largely crystalline hafnia", "design": {"dopant": "P", "codopant": "Y", "share": 25}, "added_cations_1e14_per_cm2": {"P": 5.44, "Y": 1.81}, "method": "Learned potentials made this structure. NEP89 quenched the two films, and PET-MAD relaxed them, and then, with every mass set to 25 u, melted the middle of the stack at 5000 K, held it at 3200 K for 4.5 ps, cooled it to 1400 K in 9 ps and then to 100 K, and relaxed it. r²SCAN at 500 eV (PAW, Γ point, dipole correction) then relaxed it for up to 12 steps, towards 0.12 eV/Å. Atoms tagged 0 stayed where the potentials put them, and those tagged 2 moved as one body. The undoped stacks' and crystalline oxides' values were calculated beforehand in the DFT code, with the same PAW files. A threshold shift is the vacuum step of a blank, which is the same stack with a layer of HfO₂, less this stack's. Each film's order is measured by the strongest Bragg peak of its outermost 12 cations, which is 1 in a perfect crystal. With only that many atoms, even a glass has a sizeable peak by chance. They are mostly atoms that are held during the melt, so either film can be less ordered nearer the layer. A cell counts only if a chain of bonds to oxygen joins the silica to the hafnia. By our own rule, a bond is within 1.25 times the sum of two covalent radii, or 3.1 Å for Ag, Cd, Hg, Tl, Pb, Bi and Po. This test wasn't applied to the blank's cells, or to those of the check against measurements. In trials with P alone, no chain of bonds joined the silica to the hafnia in 3 of 16 cells. The shift of such a cell is that of two separate faces with the oxide between them, and not of a bonded gate stack.", "check_against_measurements": "This method missed its check: for six elements, differences between mean shifts were 0.32 V off, where 0.25 was allowed and predicting no change gives 0.44. That supports a large change's direction, and not its size. The other quantities are unchecked. No measured shift was compared for P. Measured with Y alone, in other stacks: −0.14 V for 0.1 nm of its oxide, and −0.22 V for 0.7 nm (Zheng et al., IEEE Transactions on Electron Devices, 2022).", "limits": "There is no silicon channel, gate metal or fixed charge, and the layer was put at the interface by hand. The potentials have no explicit long-range electrostatics. PET-MAD's energies favour large dipoles more than r²SCAN's do, so it probably exaggerates differences between layers. The slab's free faces can set its gap. The melt's height is fixed by an assumed volume for each oxide, which the added thickness mostly repeats.", "zero_of_the_shifts": "The blank only adds HfO₂ to HfO₂, which should shift nothing, yet its vacuum step lies 0.26 ± 0.05 V from that of the stack with no layer, for an unknown cause. So the zero of these shifts is unsure by about that much, and those from the blank were mostly more negative than the measured ones.", "threshold_shift_of_all_cells_V": {"mean": -0.42, "standard_error": 0.111, "cells": 114, "mean_from_the_stack_with_no_layer": -0.139}, "r2SCAN": {"vacuum_step_hafnia_less_silica_eV": -0.751, "slab_gap_eV": 4.121, "highest_filled_state_shares": {"Si": 0.0, "O": 0.95, "Hf": 0.05, "Y": 0.0, "P": 0.0}, "lowest_empty_state_shares": {"Si": 0.0, "O": 0.38, "Hf": 0.61, "Y": 0.0, "P": 0.0}, "threshold_shift_V": -0.654, "largest_force_left_eV_per_angstrom": 0.569, "dopants": {"P": {"effective_coordination_number": 3.86, "oxygen_bond_angstrom": 1.541, "share_of_its_oxygens_on_Si": 0.0, "share_of_its_oxygens_on_Hf": 0.43}, "Y": {"effective_coordination_number": 5.01, "oxygen_bond_angstrom": 2.293, "share_of_its_oxygens_on_Si": 0.0, "share_of_its_oxygens_on_Hf": 0.27}}, "strongest_Bragg_peak_of_the_outermost": {"Hf": 1.0, "Si": 0.56}, "fewest_bonds_to_cut_to_part_the_films": 2, "Si_O_Si_bridges": 48, "oxygens_on_one_Si": 0, "O_O_bonds": 0}, "structure_from_the_learned_potentials": {"cell_angstrom": [10.5, 10.5, 30.0], "elements": "Si O Si O O Si Si O Si O O O O Si O Si O O O O Si O Si O O Si Si Si O O O O Si O O Si O O O Si O O O Si O Si O O O O O O O Si Si O O O O O O O Si Si Si O Si O O Si O O O Hf O O O Hf Hf O Hf O O O O O O O O O O Hf O O O Hf O O O Hf O O O O O Hf O O O Hf O Hf O Hf Hf O Hf O O O O O Hf Hf O Hf Hf O O O Hf O Hf Hf O O Hf O O O Hf O Hf Hf O O O Y O O O O O O O P P P O P O O O O O P P O Y O", "tags": "00001100011011111111101000011110101011010100110101001100111000000000110012211121221212212221111111212211222122122122121112221111221221122122211111111111111111111111111111", "positions_angstrom": [[4.75, 7.036, 8.611], [2.42, 5.132, 5.865], [0.911, 1.338, 6.13], [9.968, 1.146, 5.361], [8.322, 0.677, 11.962], [7.338, 5.638, 9.263], [4.015, 5.354, 6.243], [6.361, 6.863, 8.821], [9.177, 10.267, 5.794], [10.274, 8.12, 9.877], [5.666, 0.608, 11.805], [8.077, 5.046, 7.964], [1.996, 3.865, 12.48], [4.261, 0.678, 11.003], [6.354, 4.64, 10.107], [0.148, 8.242, 11.47], [3.127, 4.457, 10.207], [10.271, 5.175, 16.667], [4.539, 0.786, 9.397], [2.162, 8.814, 9.225], [1.755, 4.679, 9.361], [4.184, 5.686, 7.852], [2.936, 8.454, 10.6], [8.884, 2.545, 8.076], [4.571, 6.675, 5.455], [6.017, 2.934, 6.218], [1.333, 4.062, 6.459], [7.009, 1.373, 11.354], [1.755, 7.834, 11.588], [7.346, 5.464, 12.397], [3.471, 9.807, 11.283], [9.097, 10.41, 7.434], [0.491, 3.6, 11.823], [2.568, 8.235, 5.474], [3.501, 2.05, 11.423], [8.727, 3.839, 7.102], [0.003, 9.789, 11.952], [7.049, 1.291, 9.72], [7.56, 3.459, 6.013], [8.858, 5.827, 11.833], [10.188, 4.301, 6.465], [6.985, 2.889, 11.919], [1.618, 2.688, 5.624], [0.97, 7.788, 8.827], [1.407, 6.232, 9.048], [9.859, 0.699, 11.464], [4.386, 8.223, 7.551], [0.095, 2.037, 12.045], [6.209, 0.022, 7.47], [9.871, 0.764, 9.856], [0.701, 8.116, 7.292], [10.209, 9.089, 5.274], [0.595, 3.952, 10.24], [3.382, 3.657, 11.598], [6.171, 10.5, 5.84], [0.667, 1.459, 7.73], [8.593, 5.978, 10.241], [4.767, 4.288, 12.248], [4.104, 7.411, 10.086], [5.818, 1.536, 5.378], [7.659, 10.104, 5.264], [1.819, 3.884, 7.98], [4.148, 8.184, 5.928], [5.887, 1.155, 8.579], [1.2, 8.951, 5.988], [4.926, 4.071, 5.825], [9.696, 1.158, 8.32], [5.078, 9.391, 5.338], [9.844, 4.626, 12.353], [6.339, 4.352, 11.713], [1.77, 10.483, 6.0], [5.759, 2.565, 7.788], [0.135, 7.591, 15.598], [4.282, 2.528, 24.312], [0.282, 9.532, 22.724], [1.567, 4.157, 21.056], [4.317, 9.092, 18.91], [5.094, 9.695, 20.673], [6.948, 7.778, 23.209], [4.007, 10.298, 14.298], [4.284, 6.027, 24.311], [3.139, 0.779, 24.734], [9.317, 8.109, 20.589], [5.581, 7.777, 24.681], [3.582, 5.956, 19.183], [0.284, 6.03, 22.723], [5.532, 9.531, 22.725], [9.599, 0.916, 19.955], [0.329, 4.278, 24.678], [8.058, 2.528, 22.92], [8.06, 6.029, 22.918], [2.86, 4.065, 19.508], [8.98, 6.274, 19.014], [1.413, 9.592, 19.055], [4.224, 0.971, 20.484], [5.084, 6.039, 20.693], [10.33, 0.81, 17.363], [1.259, 0.803, 21.217], [8.388, 4.278, 24.731], [10.339, 6.26, 20.609], [5.529, 2.53, 22.725], [3.14, 7.779, 24.733], [1.837, 2.24, 19.185], [1.352, 7.736, 20.882], [0.279, 2.527, 22.721], [9.533, 2.527, 24.308], [3.137, 4.279, 24.736], [4.273, 4.103, 20.859], [5.579, 4.277, 24.681], [9.536, 9.527, 24.312], [7.928, 9.688, 18.557], [9.533, 6.027, 24.308], [0.332, 0.779, 24.68], [7.915, 4.487, 19.465], [1.697, 4.279, 23.208], [2.81, 9.529, 22.921], [1.655, 0.683, 17.878], [5.532, 6.028, 22.724], [4.015, 7.788, 20.987], [10.125, 3.497, 18.523], [6.73, 4.253, 21.11], [8.39, 0.78, 24.736], [4.284, 9.529, 24.31], [6.947, 0.778, 23.21], [6.729, 7.316, 14.842], [0.129, 9.706, 20.63], [7.658, 7.827, 19.263], [4.726, 3.115, 18.556], [2.807, 2.529, 22.923], [2.811, 6.027, 22.921], [5.652, 2.361, 20.57], [5.58, 0.78, 24.683], [1.696, 0.778, 23.206], [2.825, 7.896, 19.234], [4.928, 6.226, 16.258], [8.059, 9.529, 22.927], [1.698, 7.778, 23.207], [6.652, 0.65, 21.104], [8.39, 7.776, 24.735], [0.331, 7.78, 24.679], [6.946, 4.278, 23.207], [6.487, 6.026, 19.317], [8.438, 1.035, 18.198], [0.262, 2.548, 20.583], [9.471, 4.365, 20.811], [2.519, 8.379, 14.993], [7.404, 2.521, 19.24], [3.526, 4.65, 15.953], [2.072, 5.989, 15.205], [7.815, 4.388, 14.983], [7.661, 4.648, 17.355], [3.68, 2.338, 16.482], [0.947, 5.56, 18.99], [9.627, 7.22, 12.274], [8.112, 2.287, 16.476], [5.839, 7.442, 16.06], [0.48, 4.587, 17.834], [3.59, 9.494, 15.434], [5.832, 3.349, 16.242], [1.614, 7.322, 15.819], [2.893, 10.193, 16.617], [6.899, 7.568, 17.203], [6.593, 8.013, 20.946], [5.825, 1.086, 17.484], [4.865, 8.696, 16.077], [5.011, 2.296, 17.228], [7.453, 3.62, 16.226], [2.084, 7.441, 17.275], [8.612, 6.381, 15.888], [1.913, 4.116, 17.403]]}, "structure_after_r2SCAN": {"cell_angstrom": [10.5, 10.5, 30.0], "elements": "Si O Si O O Si Si O Si O O O O Si O Si O O O O Si O Si O O Si Si Si O O O O Si O O Si O O O Si O O O Si O Si O O O O O O O Si Si O O O O O O O Si Si Si O Si O O Si O O O Hf O O O Hf Hf O Hf O O O O O O O O O O Hf O O O Hf O O O Hf O O O O O Hf O O O Hf O Hf O Hf Hf O Hf O O O O O Hf Hf O Hf Hf O O O Hf O Hf Hf O O Hf O O O Hf O Hf Hf O O O Y O O O O O O O P P P O P O O O O O P P O Y O", "tags": "00001100011011111111101000011110101011010100110101001100111000000000110012211121221212212221111111212211222122122122121112221111221221122122211111111111111111111111111111", "positions_angstrom": [[4.75, 7.036, 8.611], [2.42, 5.132, 5.865], [0.911, 1.338, 6.13], [9.968, 1.146, 5.361], [8.284, 0.654, 11.967], [7.337, 5.635, 9.273], [4.015, 5.354, 6.243], [6.361, 6.863, 8.821], [9.177, 10.267, 5.794], [10.268, 8.122, 9.858], [5.611, 0.693, 11.822], [8.077, 5.046, 7.964], [1.945, 3.873, 12.528], [4.219, 0.694, 10.987], [6.355, 4.664, 10.145], [0.145, 8.234, 11.454], [3.06, 4.474, 10.224], [8.453, 5.045, 16.076], [4.528, 0.797, 9.386], [2.165, 8.807, 9.228], [1.716, 4.683, 9.353], [4.184, 5.686, 7.852], [2.94, 8.438, 10.607], [8.884, 2.545, 8.076], [4.571, 6.675, 5.455], [6.017, 2.934, 6.218], [1.333, 4.062, 6.459], [6.992, 1.39, 11.362], [1.746, 7.813, 11.57], [7.339, 5.486, 12.48], [3.494, 9.789, 11.269], [9.097, 10.41, 7.434], [0.449, 3.571, 11.806], [2.568, 8.235, 5.474], [3.398, 2.045, 11.385], [8.727, 3.839, 7.102], [-0.027, 9.776, 11.908], [7.035, 1.294, 9.726], [7.56, 3.459, 6.013], [8.856, 5.825, 11.86], [10.188, 4.301, 6.465], [7.027, 2.913, 11.912], [1.618, 2.688, 5.624], [0.97, 7.788, 8.827], [1.38, 6.227, 9.028], [9.82, 0.681, 11.464], [4.386, 8.223, 7.551], [0.053, 2.026, 12.04], [6.209, 0.022, 7.47], [9.841, 0.779, 9.856], [0.701, 8.116, 7.292], [10.209, 9.089, 5.274], [0.566, 3.942, 10.236], [3.34, 3.651, 11.591], [6.171, 10.5, 5.84], [0.667, 1.459, 7.73], [8.578, 5.956, 10.27], [4.737, 4.249, 12.159], [4.092, 7.386, 10.077], [5.818, 1.536, 5.378], [7.659, 10.104, 5.264], [1.819, 3.884, 7.98], [4.148, 8.184, 5.928], [5.887, 1.155, 8.579], [1.2, 8.951, 5.988], [4.926, 4.071, 5.825], [9.696, 1.158, 8.32], [5.078, 9.391, 5.338], [9.82, 4.594, 12.359], [6.324, 4.357, 11.751], [1.77, 10.483, 6.0], [5.759, 2.565, 7.788], [-1.64, 7.496, 15.049], [2.5, 2.531, 23.77], [-1.5, 9.535, 22.181], [-0.197, 4.179, 20.516], [2.649, 9.03, 18.356], [3.374, 9.694, 20.122], [5.166, 7.781, 22.667], [2.282, 10.221, 13.811], [2.502, 6.03, 23.768], [1.357, 0.782, 24.191], [7.595, 8.076, 20.012], [3.799, 7.78, 24.139], [1.794, 5.97, 18.632], [-1.498, 6.033, 22.181], [3.75, 9.534, 22.183], [7.866, 0.909, 19.421], [-1.453, 4.281, 24.136], [6.276, 2.531, 22.378], [6.278, 6.032, 22.376], [1.091, 4.094, 18.958], [7.236, 6.221, 18.454], [-0.273, 9.637, 18.513], [2.476, 0.959, 19.9], [3.317, 6.044, 20.15], [8.661, 0.795, 16.811], [-0.511, 0.795, 20.678], [6.606, 4.282, 24.189], [8.609, 6.214, 20.035], [3.747, 2.532, 22.182], [1.358, 7.782, 24.19], [0.052, 2.264, 18.667], [-0.397, 7.725, 20.319], [-1.503, 2.53, 22.178], [7.752, 2.53, 23.766], [1.356, 4.282, 24.194], [2.52, 4.12, 20.323], [3.798, 4.28, 24.138], [7.754, 9.53, 23.769], [6.209, 9.643, 17.96], [7.751, 6.03, 23.766], [-1.45, 0.782, 24.138], [6.143, 4.457, 18.919], [-0.085, 4.282, 22.665], [1.028, 9.532, 22.379], [0.003, 0.74, 17.31], [3.75, 6.031, 22.182], [2.249, 7.805, 20.467], [8.287, 3.4, 17.946], [4.974, 4.246, 20.57], [6.608, 0.783, 24.193], [2.502, 9.532, 23.768], [5.165, 0.782, 22.668], [4.917, 7.164, 14.236], [-1.594, 9.686, 20.066], [5.933, 7.786, 18.707], [2.932, 3.087, 18.042], [1.025, 2.532, 22.38], [1.029, 6.03, 22.379], [3.891, 2.361, 20.016], [3.798, 0.783, 24.14], [-0.086, 0.781, 22.664], [1.098, 7.929, 18.683], [3.18, 6.046, 15.682], [6.277, 9.532, 22.385], [-0.083, 7.781, 22.665], [4.893, 0.657, 20.556], [6.608, 7.779, 24.193], [-1.451, 7.783, 24.137], [5.164, 4.281, 22.665], [4.736, 5.999, 18.779], [6.764, 0.999, 17.67], [-1.501, 2.54, 20.052], [7.714, 4.335, 20.259], [0.737, 8.326, 14.471], [5.627, 2.487, 18.698], [1.772, 4.479, 15.234], [0.34, 5.943, 14.734], [5.986, 4.223, 14.448], [5.84, 4.568, 16.807], [1.838, 2.204, 16.043], [-0.836, 5.409, 18.39], [9.635, 7.209, 12.24], [6.292, 2.177, 15.967], [4.076, 7.288, 15.496], [-1.318, 4.446, 17.23], [1.858, 9.394, 14.927], [4.007, 3.205, 15.727], [-0.164, 7.271, 15.313], [1.193, 10.084, 16.119], [5.161, 7.436, 16.601], [4.867, 8.013, 20.386], [3.965, 0.976, 17.034], [3.093, 8.527, 15.513], [3.19, 2.197, 16.763], [5.621, 3.502, 15.722], [0.261, 7.439, 16.771], [6.832, 6.239, 15.225], [0.095, 3.975, 16.748]]}, "notes_on_the_results": {"note": "This is one small cell. Its step scatters from cell to cell by 0.6 to 1.2 V, depending on the layer, so only the mean of many is a prediction. A state's shares are as the DFT code divides it among the atoms, and another division would give other shares. In 26 of the 114 cells in the mean, cutting 3 bonds or fewer would part the two films. The other 88 have a mean shift of −0.44 ± 0.13 V."}, "run_times": ["melt and quench of 2 cells with the learned potential PET-MAD, 64 runs (170 atoms): 2,610 to 5,539 s each on 4 vCPUs (AMD EPYC, Intel Xeon).", "r²SCAN relaxation, 128 runs (170 atoms): 126 to 662 s each on 16 vCPUs (AMD EPYC, Intel Xeon).", "HSE06 single point, 3 runs (170 atoms): 481 to 887 s each on 16 vCPUs (AMD EPYC, Intel Xeon)."]}